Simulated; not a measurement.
{"formula": "MgHfPd2Bi2", "space_group": "I-42d", "property": "relaxed structure and formation energy", "method": {"name": "r²SCAN", "program": "dft", "known_error": "On compounds other than oxides and halides in our tests, it missed measured formation enthalpies by 0.06 eV per atom and volumes by 1.6% on average. Its competing phases and elements may have used one too. Put on one zero, their energies agreed within 0.13 meV per atom in nine of ten, but about one magnetic run in fifty ended in another state."}, "notes": ["A learned potential took the relaxation's first steps, and DFT finished it. No distortion of lower symmetry was looked for, except any that an order of spins or orbitals brings, so the crystal may be unstable against one.", "The hull is built from a list of measured and predicted phases of these elements, in the same method. Most of those were relaxed by a learned potential and then loosely by DFT, which in a few left the potential's cell as it was.", "In our tests the cohesive energies of 22 transition metals missed by 0.4 eV per atom on average, and a compound carries its elements' errors in proportion.", "Without spin–orbit coupling, which lowers free atoms of Tl, Pb, Bi and Po, the cohesive energy is too high.", "Our list of phases has no other structure of this formula, so none was compared."], "caution": "Some of these results are doubtful; see the notes after them.", "values": {"formation_energy_eV_per_atom": -0.555, "energy_above_hull_meV_per_atom": 0, "cohesive_energy_eV_per_atom": 4.03, "band_gap_eV": 0.0, "states_at_fermi_level_per_eV_per_atom": 0.02, "unenhanced_sommerfeld_coefficient_mJ_per_K2_per_mol_of_atoms": 0.06, "density_g_per_cm3": 10.26, "volume_Å3_per_atom": 22.49, "magnetic_order": "none", "formation_energy_with_spin_orbit_eV_per_atom": -0.512, "band_gap_with_spin_orbit_eV": 0.0, "states_at_fermi_level_with_spin_orbit_per_eV_per_atom": 0.03, "dimensions_of_bonding": 3, "is_polar": false, "nearest_neighbours_Å": {"Hf–Pd": 2.74, "Pd–Bi": 2.78, "Mg–Pd": 2.86}, "neighbours": {"Mg": "4 Pd at 2.86 Å and 6 Bi (2 at 3.18 and 4 at 3.23 Å)", "Hf": "4 Pd at 2.74 Å and 6 Bi (4 at 3.23 and 2 at 3.31 Å)", "Pd": "2 Hf at 2.74 Å, 4 Bi (2 at 2.78 and 2 at 2.82 Å) and 2 Mg at 2.86 Å", "Bi": "4 Pd (2 at 2.78 and 2 at 2.82 Å), 3 Mg (1 at 3.18 and 2 at 3.23 Å) and 3 Hf (2 at 3.23 and 1 at 3.31 Å)"}, "lowest_mixture_of_other_formulas": [{"formula": "Hf3Pd4Bi4", "space_group": "I-42m", "share_of_atoms": 0.367, "formation_energy_eV_per_atom": -0.51, "structure_is_from": "our own calculations"}, {"formula": "Mg3Bi2", "space_group": "Ia-3", "share_of_atoms": 0.278, "formation_energy_eV_per_atom": -0.324, "structure_is_from": "the Materials Project"}, {"formula": "HfPd3", "space_group": "P6_3/mmc", "share_of_atoms": 0.267, "formation_energy_eV_per_atom": -0.881, "structure_is_from": "the Materials Project"}, {"formula": "Bi", "share_of_atoms": 0.089}], "energy_above_that_mixture_meV_per_atom": -43}, "structure": {"cell": {"a": 6.45, "c": 12.976}, "sites": [["Mg", "4a", 0, 0, 0], ["Hf", "4b", 0, 0, 0.5], ["Pd", "8d", 0.2656, 0.25, 0.125], ["Bi", "8c", 0, 0, 0.2449]], "relaxed_in": "r²SCAN", "before_relaxation": {"source": "a calculated one from the Open Quantum Materials Database", "space_group": "I-42d", "cell": {"a": 6.48, "c": 13.029}, "sites": [["Mg", "4a", 0, 0, 0], ["Hf", "4b", 0, 0, 0.5], ["Pd", "8d", 0.2636, 0.25, 0.125], ["Bi", "8c", 0, 0, 0.2455]]}}, "notes_on_the_results": {"notes": ["The values with spin–orbit coupling rest on a further run, with no atom moved. All the others leave it out. In our tests on four compounds of Pb, formation energies lay 0.12 eV per atom below measured enthalpies on average without the coupling, and 0.03 below with it. The coupling's change in the states at the Fermi level is only rough, above all near a band's edge, since its tetrahedra aren't corrected for the bands' curvature.", "The states at the Fermi level are averaged over about 0.1 eV. Its bands overlap so little that this average may be what gives it most of them, so they and the Sommerfeld coefficient are only rough.", "The formation energy is relative to hcp Mg, hcp Hf, fcc Pd (ferromagnetic in r²SCAN, unlike the real metal; the moments lower it by about 10 meV per atom) and rhombohedral Bi.", "The relaxed crystal is itself among the listed phases, one from OQMD.", "No moments survive from a start with parallel spins.", "Any gap is under 0.05 eV, as the valence and conduction bands touch or nearly do. They are at most 0.01 eV apart.", "With spin–orbit coupling it has no gap, as the valence and conduction bands overlap by at least 0.04 eV.", "Its bands, in r²SCAN, touch or overlap only slightly, and that functional can close a real gap."]}, "run_times": {"relaxation_and_ground_state": ["The learned potential PET-MAD, first guess at the structure, which DFT may not use (12 atoms): 10 s on 4 vCPUs (Intel Xeon).", "r²SCAN single point, 5 runs (12 atoms): from 12 s (75 k-points, light settings) to 24 s (32 k-points, spin-polarised) on 4 vCPUs (AMD EPYC), summing to 1.7 min.", "r²SCAN relaxation (12 atoms, 75 k-points, 5 steps): 26 s on 4 vCPUs (AMD EPYC).", "r²SCAN single point with band energies, 2 runs (12 atoms, 5×5×5 k-mesh): 15 s (bands at 61 k-points) and 40 s (bands at 279 k-points) on 16 vCPUs (AMD EPYC).", "r²SCAN single point with band energies, 4 runs (12 atoms, 5×5×5 k-mesh): from 26 s (bands at 15 k-points) to 45 s (bands at 41 k-points) on 4 vCPUs (AMD EPYC), summing to 2.1 min.", "r²SCAN single point with density of states (12 atoms, 75 k-points, 600-point k-mesh for the density of states): 59 s on 4 vCPUs (AMD EPYC).", "r²SCAN+SOC single point with density of states (12 atoms, 75 k-points, 600-point k-mesh for the density of states): 2.0 min on 16 vCPUs (AMD EPYC).", "r²SCAN+SOC single point with band energies, 2 runs (12 atoms, 75 k-points): 33 s (bands at 11 k-points) and 52 s (with a search for the band edges over many further k-points) on 16 vCPUs (AMD EPYC).", "Together these used 91 vCPU-minutes."]}}